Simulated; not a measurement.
{"formula": "CoRuRh4", "space_group": "Pmmm", "property": "altermagnetism and spin splitting", "method": {"name": "r²SCAN", "program": "dft", "known_error": "Its classing of a given order agreed with a second analysis for all 137 antiferromagnets in our tests, so it is as sure as the calculated order and structure."}, "notes": ["The remaining notes are on the crystal's structure and ground state.", "r²SCAN puts the magnetic metals Cr, Fe and Co too low in energy beside many of their compounds, so one that has been made can seem unstable, most of all where that element is among its competing phases.", "r²SCAN can give a metal moments that are too large, or that the real one lacks, and can choose the wrong order."], "values": {"is_altermagnet": false, "largest_spin_moment_within_a_sphere_μB": 2.16}, "structure": {"cell": {"a": 2.665, "b": 3.756, "c": 7.989}, "sites": [["Co", "1a", 0, 0, 0], ["Ru", "1h", 0.5, 0.5, 0.5], ["Rh", "2q", 0, 0, 0.3332], ["Rh", "2t", 0.5, 0.5, 0.1611]], "relaxed_in": "r²SCAN", "starting_structure": "a calculated one from the Alexandria database"}, "ground_state": {"method": "r²SCAN", "program": "dft", "energy_above_hull_meV_per_atom": 66, "magnetic_order": "antiferromagnetic"}, "notes_on_the_results": {"notes": ["In the calculated order, spins are parallel out to 7.97 Å, and opposed in half of the Co–Co pairs at 7.99 Å and in all at 8.42 Å. The real crystal's pattern can be another.", "It isn't an altermagnet, since a translation takes one spin's atoms to the other's, which makes the two spins' bands the same at every k-point. None of the orders that were searched is one."]}}